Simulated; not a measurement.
{"formula": "In11S16", "space_group": "P-4m2", "property": "orbital make-up of the electronic states", "method": {"name": "r²SCAN, with Löwdin's projections of the states", "program": "our DFT code", "known_error": "In our tests on 61 crystals, our DFT code and VASP agreed within 0.05 eV on a centre and 1 point on a share nine times in ten, but another choice of orbitals often changes a share by 10 to 60% of itself, and typically moves a centre by 0.1 eV, or by 0.3 for an early metal's d and 0.7 for a metal's p."}, "notes": ["Our DFT code projects the states on free atoms' orbitals, made orthogonal by Löwdin's method, and our own script averages over energy, so counts and shares are approximate.", "A shell's centre is the mean energy of the middle 80% of its filled states, over all its element's atoms, and its marks are the means around their 10% and 90% points. Its count includes its share of the bonds, so a formally empty shell has one too.", "Energies are from the Fermi level, and states are counted down to −17 eV. A shell may have gaps between its marks, so its centre is a mean and needn't be a level. Weight in a distant band can pull a mark far out, and the centre too.", "Densities of states are of both spins, and are converged to about 5%, except beside narrow peaks and in dips. Those at the Fermi level are averaged over about 0.1 eV, so beside a steep edge they take in its tail.", "The rest of the states lies in shells that aren't named, such as most elements' outer s, or in no orbital, as between the atoms.", "These states are calculated without spin–orbit coupling, which would split In 5p."], "values": {"filled_shells": {"In 5s": {"electrons_per_atom": 1.0, "centre_eV": -7.7, "lower_mark_eV": -14.2, "upper_mark_eV": -4.3}, "In 5p": {"electrons_per_atom": 1.5, "centre_eV": null, "lower_mark_eV": null, "upper_mark_eV": -3.5}, "S 3p": {"electrons_per_atom": 4.6, "centre_eV": -4.24, "lower_mark_eV": -7.1, "upper_mark_eV": -2.6}}, "states_at_the_fermi_level_per_eV_per_atom": 0.14, "mean_states_per_eV_per_atom_in_ranges_from_the_fermi_level": {"−1.5 to 0 eV": 0.025, "−0.3 to 0 eV": 0.079, "0 to 0.3 eV": 0.21, "0 to 1.5 eV": 0.41}, "shares_at_the_fermi_level_percent": {"In 5s": 41, "S 3p": 29, "In 5p": 17, "the rest": 14}, "states_at_the_fermi_level_per_eV_per_atom_of_its_element": {"In 5s": 0.14, "In 5p": 0.058, "S 3p": 0.067}}, "structure": {"cell": {"a": 7.713, "c": 10.911}, "sites": [["In", "1a", 0, 0, 0], ["In", "2g", 0, 0.5, 0.2553], ["In", "4j", 0.2677, 0, 0.3772], ["In", "4k", 0.2529, 0.5, 0.8664], ["S", "4j", 0.2258, 0, 0.6183], ["S", "4j", 0.2638, 0, 0.1297], ["S", "4k", 0.2384, 0.5, 0.6347], ["S", "4k", 0.2634, 0.5, 0.1121]], "relaxed_in": "r²SCAN", "starting_structure": "a calculated one from the Materials Project"}, "ground_state": {"method": "r²SCAN", "program": "our DFT code", "energy_above_hull_meV_per_atom": 18, "magnetic_order": "none"}, "notes_on_the_results": {"notes": ["Part of In 5p lies far down, among the s bands, which pull its lower mark down to −14.7 eV, and can pull its centre too, which comes out at −7.64 eV, so neither is given as a value.", "Within 1.5 eV of the Fermi level the density of states, per eV and atom and averaged over about 0.1 eV, is highest (0.52) at +1.30 eV. Unaveraged, it is under 0.002, as in a gap or a very light band, from about −2.14 to −1.14 eV.", "The remaining notes are on the crystal's structure and ground state.", "The ground state's Fermi level lies about 1.3 eV above a gap of about 0.8 eV, with 1 electron between them for every 27 atoms."]}, "run_times": {"this_property": ["Our DFT code, r²SCAN single point with density of states (27 atoms, 100 k-points, 486-point k-mesh for the density of states): 2.0 min on 16 vCPUs (AMD EPYC)."]}}